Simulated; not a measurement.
{"formula": "Ti5NiSb2", "space_group": "I4/mcm", "property": "Mössbauer parameters", "of": {"nucleus": "121Sb"}, "method": {"name": "r²SCAN", "program": "dft", "known_error": "In our tests its isomer shifts missed 16 measured ones by 0.5 mm/s on average, and its quadrupole couplings missed 83 measured ones of various elements, three of them Sb's, by 10% in the median."}, "notes": ["The parameters are for atoms at rest. Velocities are for the γ ray of 37.13 keV. The coupling is eQVzz, for the ground level's tabulated quadrupole moment Q of −543 mb (Stone, IAEA, INDC(NDS)-0833, 2021).", "The hyperfine field rests on the calculated magnetic order, leaves out its orbital and dipolar parts, and isn't given as a value. At Sb in Pd₂MnSb it was 15% too large (Phys. Rev. C 13, OSTI 7362589).", "The isomer shift is against InSb, from the density at the nucleus by a straight line that is fitted to the measured shifts of 16 sites. In our tests that line put InSb itself at +0.47 mm/s, and not at zero. How well it ranks similar crystals hasn't been tested.", "Spin–orbit coupling is left out, which can move the gradients at and beside Sb. In our tests it moved some heavy elements' by next to nothing, and Bi's in Bi₂Se₃ by over half.", "The gradients are those of the magnetic state, whose order, uneven filling of the orbitals or slight distortion can give a site a gradient or an asymmetry that the structure's symmetry forbids.", "Where the asymmetry is near 1, the signs and Vzz's axis say little."], "caution": "The crystal's structure or ground state is in some doubt; see the notes after the results.", "structure": {"cell": {"a": 10.415, "c": 5.09}, "sites": [["Ti", "4b", 0, 0.5, 0.25], ["Ti", "16k", 0.0711, 0.2061, 0], ["Ni", "4a", 0, 0, 0.25], ["Sb", "8h", 0.1639, 0.6639, 0]], "relaxed_in": "r²SCAN", "starting_structure": "a calculated one, made by putting other elements into a structure from the Materials Project or the Crystallography Open Database and relaxing it with the learned potential PET-OMat"}, "values": {"sites": {"Sb": {"isomer_shift_mm_per_s": 2.19, "quadrupole_coupling_mm_per_s": -5.56, "Vzz_1e21_V_per_m2": 12.7, "asymmetry": 0.82, "Vzz_axis": "along c", "contact_hyperfine_field_T": null}}}, "ground_state": {"method": "r²SCAN", "program": "dft", "energy_above_hull_meV_per_atom": 15, "magnetic_order": "ferromagnetic"}, "notes_on_the_results": {"notes": ["At Sb the calculation gives a contact hyperfine field of −13.2 T, counted as positive along the crystal's net spin moment.", "By Löwdin's projections, Sb's valence shell holds 1.52 s and 3.92 p electrons, of which the p orbital along the axis of Vzz holds 1.28 electrons, and the two across it 1.32 each on average. These counts move charge from anions to cations, so they compare only between sites with like neighbours, and to about 0.03 electron. In our tests an imbalance of under 0.2 electron followed the gradient poorly. In a few test crystals an s electron was worth about −19 mm/s of shift, and a p electron +1.", "The remaining notes are on the crystal's structure and ground state.", "DFT often gives a metal weak moments that the real one lacks, so this one's may not be real."]}, "run_times": {"this_property": ["r²SCAN single point with electric field gradients, 2 runs (16 atoms, spin-polarised): 47 s (320 k-points) and 80 s (648 k-points) on 16 vCPUs (AMD EPYC).", "r²SCAN single point (16 atoms, 320 k-points, spin-polarised): 59 s on 16 vCPUs (AMD EPYC).", "Together these used 50 vCPU-minutes."]}}